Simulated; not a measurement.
{"formula": "CuGa3As2Te2", "space_group": "P-4m2", "property": "point defect", "of": {"defect": "interstitial H"}, "method": {"name": "r²SCAN+rVV10 supercell at one k-point, searched from several starting structures in PBEsol, corrected for its size, and set against HSE06's band edges", "program": "VASP 6.6.1, with our DFT code for the band edges and the permittivity, and pydefect 0.10.1 for the correction", "known_error": "Hydrogen's levels were 0.07 eV from measured ones on average in eight semiconductors; formation energies were 0.5 eV off for Schottky and Frenkel pairs, nearly all in halides, and a like calculation of neutral oxygen vacancies was 0.8 eV off."}, "notes": ["Charges from +1 to −1 were calculated, in a supercell of 64 atoms whose images lie 11.6 Å apart. There, at one mean-value k-point, away from Γ, VASP relaxed twelve defect structures with PBEsol, and then, with r²SCAN+rVV10, the best at each charge that the defect held. A relaxation stops, often at its first step in the second functional, once it is predicted to gain under 4 meV more in the first or 8 meV in the second, and that gain is counted. One that runs out of steps may have up to 50 meV left. The size correction (after Kumagai and Oba) uses a static permittivity of 12.3 to 12.5 by axis, from our DFT code's perturbation theory with r²SCAN. That functional gives this crystal a direct gap of only 0.42 eV, so the permittivity is a rough one, from a coarse k-mesh that avoids the points of high symmetry.", "H₂ is taken as no richer than at 1000 K and 1 bar, and all else is at 0 K.", "Only its likeliest places were calculated, so a lower one may have been missed. Only the nearest neighbours are listed, so longer bonds may be left out.", "The remaining notes are on the crystal's structure and ground state.", "r²SCAN+rVV10 puts Cu's and Ag's filled d levels too high, so such a compound's gap is typically 0.6 to 1.1 eV too narrow, and can close.", "With spin–orbit coupling a gap in r²SCAN+rVV10 is usually too narrow, so it needn't be nearer the real one than the gap without."], "values": {"host_band_gap_eV": 0.93, "stable_charges": [1, -1], "transition_levels": [{"charges": "+1/-1", "above_valence_band_eV": 0.41, "below_conduction_band_eV": 0.53}], "formation_energy_with_fermi_level_at_valence_band_top_eV": {"+1": 1.57, "-1": 2.39}, "formation_energy_with_fermi_level_in_mid_gap_eV": 1.92, "growth_for_these_energies": {"favours_the_defect": "most", "chemical_potentials_from_elements_at_0_K_eV": {"H": -0.71}, "in_equilibrium_with": ["H₂ gas at 1000 K and 1 bar"]}}, "structure": {"cell": {"a": 4.098, "c": 11.733}, "sites": [["Cu", "1a", 0, 0, 0], ["Ga", "1d", 0, 0, 0.5], ["Ga", "2f", 0.5, 0.5, 0.2653], ["As", "2g", 0, 0.5, 0.3822], ["Te", "2g", 0, 0.5, 0.8742]], "relaxed_in": "r²SCAN+rVV10", "starting_structure": "a calculated one, made by putting other elements into a structure from the Materials Project or the Crystallography Open Database and relaxing it with the learned potential PET-OMat"}, "ground_state": {"method": "r²SCAN+rVV10", "program": "our DFT code", "energy_above_hull_meV_per_atom": 16, "magnetic_order": "none"}, "notes_on_the_results": {"notes": ["Aligned by the mean electrostatic potential, HSE06's valence-band top lies 0.34 eV below r²SCAN+rVV10's, and its conduction-band bottom 0.20 eV above r²SCAN+rVV10's, whose gap is 0.40 eV with the supercell's settings. These values leave out spin–orbit coupling, which narrows the ground state's gap by 0.12 eV. Unless it is said below, a deep level stays put while those edges move, so its depth changes by that edge's shift.", "The level (+1/−1) takes more than one electron at once (negative U), and there the charge 0 lies 0.37 eV higher by a hydrogen-like estimate.", "At a charge of +1, it has 1 Cu at 1.59 Å and 1 Te at 1.92 Å. At a charge of −1, it has 2 Ga at 1.77 to 1.92 Å."]}, "run_times": {"this_property": ["Our DFT code, r²SCAN single point, 2 runs (8 atoms): 11 s (50 k-points) and 14 s (196 k-points) on 4 vCPUs (AMD EPYC).", "Our DFT code, r²SCAN single point with band energies, 3 runs (8 atoms): from 11 s (147 k-points, bands at 4 k-points) to 30 s (128 k-points, bands at 85 k-points) on 4 vCPUs (AMD EPYC), summing to 54 s.", "Our DFT code, HSE06 single point with band energies (8 atoms, 147 k-points, bands at 3 k-points): 2.0 min on 16 vCPUs (AMD EPYC).", "Our DFT code, HSE06 single point (8 atoms, 147 k-points): 60 s on 16 vCPUs (AMD EPYC).", "Our DFT code, r²SCAN DFPT permittivity and Born charges with their ground state (8 atoms, 50 k-points): 6.3 min on 4 vCPUs (AMD EPYC).", "Our DFT code, r²SCAN DFPT Γ-point phonons with their ground state (8 atoms, 50 k-points): 22 min on 4 vCPUs (AMD EPYC).", "pydefect, finite-size charge corrections, 12 runs: 2 to 3 s each on 4 vCPUs (AMD EPYC), summing to 28 s.", "Its runs, timed or not, include those on the perfect crystal, and any on an element, but not those behind its hull of competing phases."]}}